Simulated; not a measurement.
{"series": "on hydroxylated monoclinic ZrO₂(-111), with 4.5 bridging OH per nm²: Zr(NEt₂)₄ loses one NEt₂ after another, the first as it arrives from the gas", "what_changes": "the number of ligands already lost", "about": "These values are gathered from the members' own records, and the series may have further members that aren't given here. A pair of members is compared in the methods that have both. The methods disagree on it if two put it in opposite orders, each by more than any stated margin, and it's otherwise too close to tell if one is within that margin. Signs are counted likewise. A percentage is null where the mean size is within the margin. Agreement between methods doesn't show that they're right.", "quantities": [{"quantity": "the barrier from the lowest earlier minimum on the surface to the saddle, in eV", "methods_and_checks": ["Plane-wave PAW DFT on slabs in VASP 6.6.1, with no zero-point terms. A learned potential proposed the structures, r²SCAN+rVV10 converged them, and any other method is a single point on those. This sort of step missed our check against measurements. Against 4 measured apparent activation energies, of silanes with silica's OH and of water with Al–CH₃, with zero-point terms added, r²SCAN+rVV10 was off by 0.27 eV on average (31% of their mean size), and too low in 2. On the same structures the error was 0.26 eV (30%) in HSE06-D3(BJ), 0.28 eV (33%) in rev-vdW-DF2, 0.48 eV (56%) in RPBE. Of 5 differences over 0.3 eV between those cases, r²SCAN+rVV10 had the right sign in 3, and was off by 0.45 eV (55%) on average. One reference was measured in supercritical CO₂, and one is our slope through two measured rates. No barrier of a metal precursor, or on a nitride, was checked. As a rough test of energies, one molecule's ligand exchanges in r²SCAN+rVV10 released this share of a whole cycle's measured heat, which includes the film's condensation: 72% for Al₂O₃. These checks, and any counts of repeated searches, are from calculations in our DFT code, another code. On our DFT code's structures for 81 cases, VASP's barriers and energies differed from that code's by a mean 0.016 eV in r²SCAN+rVV10 (1.4% of their mean size), by 0.009 eV or less in HSE06-D3(BJ) and RPBE (under 1%), and by 0.031 eV in rev-vdW-DF2 (3%). In the 38 quickest of 64 cases that were repeated whole, r²SCAN+rVV10's values differed by a median 0.013 eV (1%). But three of those searches ended with another path or site, and had values up to fourfold, or 1.5 eV, apart. RPBE has no dispersion term, so can put a state that dispersion binds, as it does a large adsorbed molecule, far too high. The methods' agreement is therefore also counted without it."], "members": [{"member": "0", "note": "Its own record lists a doubt.", "r²SCAN+rVV10": 0.19, "HSE06-D3(BJ)": 0.2, "rev-vdW-DF2": 0.18, "RPBE": 0.37}, {"member": "1", "note": "Its own record lists a doubt. Its largest rise ends at a product far above its lowest.", "r²SCAN+rVV10": 1.08, "HSE06-D3(BJ)": 1.08, "rev-vdW-DF2": 0.97, "RPBE": 0.67}], "agreement": {"margin": 0.03, "all methods but RPBE": {"on_each_member's_sign": {"agree": 2, "disagree": 0}, "on_each_pair's_order": {"agree": 1, "disagree": 0}}, "all methods": {"on_each_member's_sign": {"agree": 2, "disagree": 0}, "on_each_pair's_order": {"agree": 1, "disagree": 0}}, "HSE06-D3(BJ) against r²SCAN+rVV10": {"on_each_member's_sign": {"agree": 2, "disagree": 0}, "on_each_pair's_order": {"agree": 1, "disagree": 0}, "mean_difference": 0.005, "mean_absolute_difference_as_percent_of_the_mean_size": 0.8, "mean_absolute_difference_in_changes_between_members_as_percent_of_their_mean_size": 1.1}, "rev-vdW-DF2 against r²SCAN+rVV10": {"on_each_member's_sign": {"agree": 2, "disagree": 0}, "on_each_pair's_order": {"agree": 1, "disagree": 0}, "mean_difference": -0.06, "mean_absolute_difference_as_percent_of_the_mean_size": 9.4, "mean_absolute_difference_in_changes_between_members_as_percent_of_their_mean_size": 11.2}, "RPBE against r²SCAN+rVV10": {"on_each_member's_sign": {"agree": 2, "disagree": 0}, "on_each_pair's_order": {"agree": 1, "disagree": 0}, "mean_difference": -0.115, "mean_absolute_difference_as_percent_of_the_mean_size": 46.5, "mean_absolute_difference_in_changes_between_members_as_percent_of_their_mean_size": 66.3}}}, {"quantity": "the reaction energy, in eV", "methods_and_checks": ["Plane-wave PAW DFT on slabs in VASP 6.6.1, with no zero-point terms. A learned potential proposed the structures, r²SCAN+rVV10 converged them, and any other method is a single point on those. This sort of step missed our check against measurements. Against 4 measured apparent activation energies, of silanes with silica's OH and of water with Al–CH₃, with zero-point terms added, r²SCAN+rVV10 was off by 0.27 eV on average (31% of their mean size), and too low in 2. On the same structures the error was 0.26 eV (30%) in HSE06-D3(BJ), 0.28 eV (33%) in rev-vdW-DF2, 0.48 eV (56%) in RPBE. Of 5 differences over 0.3 eV between those cases, r²SCAN+rVV10 had the right sign in 3, and was off by 0.45 eV (55%) on average. One reference was measured in supercritical CO₂, and one is our slope through two measured rates. No barrier of a metal precursor, or on a nitride, was checked. As a rough test of energies, one molecule's ligand exchanges in r²SCAN+rVV10 released this share of a whole cycle's measured heat, which includes the film's condensation: 72% for Al₂O₃. These checks, and any counts of repeated searches, are from calculations in our DFT code, another code. On our DFT code's structures for 81 cases, VASP's barriers and energies differed from that code's by a mean 0.016 eV in r²SCAN+rVV10 (1.4% of their mean size), by 0.009 eV or less in HSE06-D3(BJ) and RPBE (under 1%), and by 0.031 eV in rev-vdW-DF2 (3%). In the 38 quickest of 64 cases that were repeated whole, r²SCAN+rVV10's values differed by a median 0.013 eV (1%). But three of those searches ended with another path or site, and had values up to fourfold, or 1.5 eV, apart. RPBE has no dispersion term, so can put a state that dispersion binds, as it does a large adsorbed molecule, far too high. The methods' agreement is therefore also counted without it."], "members": [{"member": "0", "note": "Its own record lists a doubt.", "r²SCAN+rVV10": -2.93, "HSE06-D3(BJ)": -3.32, "rev-vdW-DF2": -2.48, "RPBE": -0.21}, {"member": "1", "note": "Its own record lists a doubt. Its largest rise ends at a product far above its lowest.", "r²SCAN+rVV10": 0.72, "HSE06-D3(BJ)": 0.68, "rev-vdW-DF2": 0.49, "RPBE": -1.12}], "agreement": {"margin": 0.03, "all methods but RPBE": {"on_each_member's_sign": {"agree": 2, "disagree": 0}, "on_each_pair's_order": {"agree": 1, "disagree": 0}}, "all methods": {"on_each_member's_sign": {"agree": 1, "disagree": 1}, "on_each_pair's_order": {"agree": 0, "disagree": 1}}, "HSE06-D3(BJ) against r²SCAN+rVV10": {"on_each_member's_sign": {"agree": 2, "disagree": 0}, "on_each_pair's_order": {"agree": 1, "disagree": 0}, "mean_difference": -0.215, "mean_absolute_difference_as_percent_of_the_mean_size": 11.8, "mean_absolute_difference_in_changes_between_members_as_percent_of_their_mean_size": 9.6}, "rev-vdW-DF2 against r²SCAN+rVV10": {"on_each_member's_sign": {"agree": 2, "disagree": 0}, "on_each_pair's_order": {"agree": 1, "disagree": 0}, "mean_difference": 0.11, "mean_absolute_difference_as_percent_of_the_mean_size": 18.6, "mean_absolute_difference_in_changes_between_members_as_percent_of_their_mean_size": 18.6}, "RPBE against r²SCAN+rVV10": {"on_each_member's_sign": {"agree": 1, "disagree": 1}, "on_each_pair's_order": {"agree": 0, "disagree": 1}, "mean_difference": 0.44, "mean_absolute_difference_as_percent_of_the_mean_size": 124.9, "mean_absolute_difference_in_changes_between_members_as_percent_of_their_mean_size": 124.9}}}]}